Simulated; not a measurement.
{"formula": "Bi2Mg4O9", "space_group": "P-3c1", "property": "quasiparticle band gap", "method": {"name": "G₀W₀ from r²SCAN, without phonons or spin–orbit coupling, but for the values that name the coupling", "program": "dft", "known_error": "In our tests on nine simple compounds of Tl, Pb or Bi, G₀W₀ from r²SCAN was 0.3 eV too wide on average with spin–orbit coupling."}, "notes": ["For the gap with spin–orbit coupling, each band edge is moved as the coupling moves it in r²SCAN.", "Excitons absorb light below this gap: by some tens of meV in a covalent semiconductor, by up to several tenths of an eV in an oxide, and by 1 to 4 eV where molecular ions or separate groups, such as NO₂⁻ or VO₄³⁻, hold them.", "The DFT code gives the quasiparticle levels, and our own scripts extrapolate them in plane waves and k-points and interpolate them onto a denser mesh of k-points.", "Coordinates of k are in the reciprocal axes of the conventional cell."], "caution": "Some of these results are doubtful; see the notes after them.", "values": {"band_gap_eV": 3.33, "gap_type": "indirect, but nearly direct", "valence_top_at": "near k = (0.12, 0.12, 0)", "conduction_bottom_at": "Γ", "least_direct_gap_eV": 3.37, "least_direct_gap_at": "Γ", "numerical_error_eV": 0.06, "quasiparticle_weight_at_valence_top": 0.73, "quasiparticle_weight_at_conduction_bottom": 0.79, "gap_between_the_same_states_in_r²SCAN_eV": 1.89, "gap_between_the_same_states_with_bare_exchange_eV": 10.1, "band_gap_with_spin_orbit_eV": 3.36, "least_direct_gap_with_spin_orbit_eV": 3.4}, "structure": {"cell": {"a": 5.287, "c": 14.23}, "sites": [["Bi", "4c", 0, 0, 0.1406], ["Mg", "4d", "1/3", "2/3", 0.0166], ["Mg", "4d", "1/3", "2/3", 0.3124], ["O", "6f", 0.2966, 0, 0.25], ["O", "12g", 0.0298, 0.3704, 0.9163]], "relaxed_in": "r²SCAN", "starting_structure": "a calculated one from the Alexandria database"}, "ground_state": {"method": "r²SCAN", "program": "dft", "energy_above_hull_meV_per_atom": 0, "band_gap_eV": 1.85, "band_gap_with_spin_orbit_eV": 1.89, "magnetic_order": "none"}, "notes_on_the_results": {"notes": ["At their nearest, the two edges' k-points lie 0.30 Å⁻¹ apart.", "Other k-points, in another valley or along a flat band, lie so near an edge in energy that whether the gap is direct is too close to tell. Taken at face value, the valence band is 0.02 eV lower at M than at a point near k = (0.12, 0.12, 0).", "In r²SCAN the valence-band top is at M, where G₀W₀'s band is too near its own top to tell which is higher.", "On 24 k-points, with the screening and the empty bands cut off at 100 eV, G₀W₀'s gap is an unconverged 3.17 eV. Extrapolating the mesh, from 9 and 24 points, changes that by 0.00 eV. Extrapolating the basis, by runs with harder PAW files and cutoffs of up to 260 eV on a coarser mesh, and by a remainder that is fitted to higher cutoffs in small cells, changes it by +0.16 eV. An edge lies between the mesh's points, where the correction is interpolated. The numerical error is about ±0.06 eV, mostly from the basis."]}, "run_times": {"this_property": ["G₀W₀@r²SCAN quasiparticle energies with their ground state, 3 runs (30 atoms): from 26 s (4 k-points, 906 bands, 100 eV screening cutoff) to 53 s (4 k-points, 982 bands, 105 eV screening cutoff) on 4 vCPUs (AMD EPYC), summing to 2.0 min.", "G₀W₀@r²SCAN quasiparticle energies with their ground state, 2 runs (30 atoms): 30 s (4 k-points, 1,798 bands, 165 eV screening cutoff) and 45 s (24 k-points, 906 bands, 100 eV screening cutoff) on 16 vCPUs (AMD EPYC).", "G₀W₀@r²SCAN quasiparticle energies with their ground state (30 atoms, 4 k-points, 3,419 bands, 260 eV screening cutoff): 1.7 min on 60 vCPUs (AMD EPYC).", "r²SCAN single point with band energies (30 atoms, 36 k-points, bands at 5 k-points): 8 s on 4 vCPUs (Intel Xeon 6975P-C).", "r²SCAN+SOC single point with band energies (30 atoms, 36 k-points, with a search for the band edges over many further k-points): 19 s on 16 vCPUs (AMD EPYC).", "Together these used 2.3 vCPU-hours."]}}